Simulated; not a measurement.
{"formula": "ZrMoFe4", "space_group": "F-43m", "property": "electric field gradients and quadrupole couplings", "method": {"name": "r²SCAN", "program": "dft", "known_error": "In our tests on 74 crystals, none a known magnet or with a U, 83 quadrupole couplings lay typically 10% from the measured ones, but small ones can be far off, and in four salts with nearly degenerate d orbitals Fe's Mössbauer splittings were mostly 1.6 to 3 times too large."}, "notes": ["The gradients are for atoms at rest. Vzz is the tensor's principal value of largest size.", "The gradients are those of the magnetic state, whose order, uneven filling of the orbitals or slight distortion can give a site a gradient or an asymmetry that the structure's symmetry forbids. Where it makes a site's atoms differ, the largest is given.", "The remaining notes are on the crystal's structure and ground state.", "r²SCAN puts the magnetic metals Cr, Fe and Co too low in energy beside many of their compounds, so one that has been made can seem unstable, most of all where that element is among its competing phases.", "r²SCAN can give a metal moments that are too large, or that the real one lacks, and can choose the wrong order."], "values": {"sites": {"Zr": {"Vzz_1e21_V_per_m2": 0.0}, "Mo": {"Vzz_1e21_V_per_m2": 0.0}, "Fe": {"Vzz_1e21_V_per_m2": -4.55, "asymmetry": 0.0, "Vzz_axis": "along ⟨111⟩"}}}, "structure": {"cell": {"a": 6.951}, "sites": [["Zr", "4a", 0, 0, 0], ["Mo", "4c", 0.25, 0.25, 0.25], ["Fe", "16e", 0.6243, 0.6243, 0.6243]], "relaxed_in": "r²SCAN", "starting_structure": "a calculated one from the Alexandria database"}, "ground_state": {"method": "r²SCAN", "program": "dft", "energy_above_hull_meV_per_atom": 130, "magnetic_order": "ferromagnetic"}, "notes_on_the_results": {"notes": ["Among the atoms of Fe, Vzz lies along 4 different directions.", "By Löwdin's projections, Fe's d orbitals hold 6.73 electrons, and dxy + dx²−y² − (dxz + dyz)/2 − dz² is −0.09, with z along the axis of Vzz. These counts move charge from anions to cations, so they compare only between sites with like neighbours, and to about 0.03 electron. A positive imbalance makes Vzz more positive, but uneven p orbitals, which aren't counted, often outweigh it."]}, "run_times": {"this_property": ["r²SCAN single point with electric field gradients (6 atoms, 17×17×17 k-mesh, spin-polarised): 23 s on 16 vCPUs (AMD EPYC).", "r²SCAN single point with electric field gradients (6 atoms, 13×13×13 k-mesh, spin-polarised): 72 s on 4 vCPUs (Intel Xeon).", "r²SCAN single point (6 atoms, 1,024 k-points, spin-polarised): 37 s on 4 vCPUs (Intel Xeon).", "Together these used 13 vCPU-minutes."]}}